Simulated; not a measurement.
{"formula": "Mg8GaSn2", "space_group": "C2/m", "property": "relaxed structure and formation energy", "method": {"name": "r²SCAN", "program": "dft", "known_error": "On alloys and other crystals with few anions or none in our tests, it missed measured formation enthalpies by 0.05 eV per atom and volumes by 1.5% on average. Its competing phases and elements may have used any of our builds. Put on one zero, their energies agreed within 0.13 meV per atom in nine of ten, but about one magnetic run in fifty ended in another state."}, "notes": ["A learned potential took the relaxation's first steps, and DFT finished it. No distortion of lower symmetry was looked for, except any that an order of spins or orbitals brings, so the crystal may be unstable against one.", "The values with spin–orbit coupling rest on a further run, with no atom moved. All the others leave it out.", "The hull is built from a list of measured and predicted phases of these elements, in the same method. Most of those were relaxed by a learned potential and then loosely by DFT, which in a few left the potential's cell as it was.", "The states at the Fermi level are averaged over about 0.1 eV.", "A label such as Mg1 counts that element's sites, in the structure's order.", "The formation energy is relative to hcp Mg, α-Ga and grey Sn.", "Our list of phases has no other structure of this formula, so none was compared.", "r²SCAN puts grey tin, the reference for Sn, about 0.1 eV per atom too far below white tin, the metal (against the real difference in Mehl et al., arXiv:2010.07168). So a metal's formation energy can be about 0.1 eV too high for each Sn atom, as our fit to measured intermetallics also finds, with a wide scatter. That changes its energy above the hull only where elemental Sn is a competing phase."], "values": {"formation_energy_eV_per_atom": -0.088, "energy_above_hull_meV_per_atom": 99, "cohesive_energy_eV_per_atom": 2.18, "band_gap_eV": 0.0, "states_at_fermi_level_per_eV_per_atom": 0.35, "unenhanced_sommerfeld_coefficient_mJ_per_K2_per_mol_of_atoms": 0.83, "density_g_per_cm3": 3.39, "volume_Å3_per_atom": 22.32, "magnetic_order": "none", "formation_energy_with_spin_orbit_eV_per_atom": -0.088, "band_gap_with_spin_orbit_eV": 0.0, "states_at_fermi_level_with_spin_orbit_per_eV_per_atom": 0.35, "dimensions_of_bonding": 3, "is_polar": false, "nearest_neighbours_Å": {"Mg–Ga": 2.81, "Mg–Sn": 2.94}, "neighbours": {"Mg1": "1 Ga at 2.82 Å, 2 Sn at 2.95 Å and 7 Mg at 3.03 to 3.48 Å", "Mg2": "1 Ga at 2.81 Å, 3 Sn (1 at 2.94 and 2 at 3.06 Å) and 8 Mg at 3.11 to 3.57 Å", "Mg3": "3 Sn (1 at 2.95 and 2 at 3.14 Å) and 8 Mg at 3.21 to 3.48 Å", "Mg4": "2 Ga at 2.86 Å, 1 Sn at 2.97 Å and 7 Mg at 3.03 to 3.22 Å", "Ga": "8 Mg (2 at 2.81, 2 at 2.82 and 4 at 2.86 Å)", "Sn": "9 Mg at 2.94 to 3.14 Å [1 more Mg at 3.65 Å]"}, "lowest_mixture_of_other_formulas": [{"formula": "Mg2Sn", "space_group": "Fm-3m", "share_of_atoms": 0.545, "formation_energy_eV_per_atom": -0.26, "structure_is_from": "the Materials Project"}, {"formula": "Mg5Ga2", "space_group": "Ibam", "share_of_atoms": 0.318, "formation_energy_eV_per_atom": -0.142, "structure_is_from": "the Materials Project"}, {"formula": "Mg", "share_of_atoms": 0.136}], "energy_above_that_mixture_meV_per_atom": 99}, "structure": {"cell": {"a": 16.115, "b": 4.735, "c": 7.007, "beta": 113.3}, "sites": [["Mg", "4i", 0.0863, 0, 0.4371], ["Mg", "4i", 0.16, 0, 0.9295], ["Mg", "4i", 0.3168, 0, 0.7425], ["Mg", "4i", 0.4757, 0, 0.2004], ["Ga", "2a", 0, 0, 0], ["Sn", "4i", 0.3196, 0, 0.3242]], "relaxed_in": "r²SCAN", "before_relaxation": {"source": "a calculated one from the Alexandria database", "space_group": "C2/m", "cell": {"a": 15.993, "b": 4.814, "c": 7.042, "beta": 112.12}, "sites": [["Mg", "4i", 0.0907, 0, 0.436], ["Mg", "4i", 0.16, 0, 0.9251], ["Mg", "4i", 0.3196, 0, 0.7524], ["Mg", "4i", 0.4769, 0, 0.2064], ["Ga", "2a", 0, 0, 0], ["Sn", "4i", 0.3161, 0, 0.3239]]}}, "notes_on_the_results": {"notes": ["No moments survive from a start with parallel spins."]}, "run_times": {"relaxation_and_ground_state": ["The learned potential PET-MAD, first guess at the structure, which DFT may not use (11 atoms): 11 s on 4 vCPUs (AMD EPYC).", "r²SCAN single point, 2 runs (11 atoms): 6 s (135 k-points, light settings) and 17 s (48 k-points, spin-polarised) on 4 vCPUs (AMD EPYC).", "r²SCAN single point, 2 runs (11 atoms): 7 s (135 k-points, spin-polarised, light settings) and 11 s (384 k-points) on 16 vCPUs.", "r²SCAN relaxation, 2 runs (11 atoms): 15 s (160 k-points, 7 steps) and 20 s (384 k-points, 5 steps) on 16 vCPUs.", "r²SCAN single point with band energies (11 atoms, 192 k-points, bands at 278 k-points): 13 s on 16 vCPUs (AMD EPYC).", "r²SCAN single point with density of states (11 atoms, 72 k-points, 576-point k-mesh for the density of states): 9 s on 16 vCPUs (AMD EPYC).", "r²SCAN+SOC single point with density of states (11 atoms, 72 k-points, 576-point k-mesh for the density of states): 26 s on 16 vCPUs (AMD EPYC).", "Together these used 29 vCPU-minutes."]}}